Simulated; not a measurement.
{"material": "amorphous SiO₂/largely crystalline HfO₂ with an oxide layer of 50% Ag and 50% Tl", "family": "dipole layers between amorphous silica and largely crystalline hafnia", "design": {"dopant": "Ag", "codopant": "Tl", "share": 50}, "added_cations_1e14_per_cm2": {"Ag": 3.63, "Tl": 3.63}, "method": "Learned potentials made this structure. NEP89 quenched the two films, and PET-MAD relaxed them, and then, with every mass set to 25 u, melted the middle of the stack at 5000 K, held it at 3200 K for 4.5 ps, cooled it to 1400 K in 9 ps and then to 100 K, and relaxed it. r²SCAN at 500 eV (PAW, Γ point, dipole correction) then relaxed it for up to 12 steps, towards 0.12 eV/Å. Atoms tagged 0 stayed where the potentials put them, and those tagged 2 moved as one body. The undoped stacks' and crystalline oxides' values were calculated beforehand in the DFT code, with the same PAW files. A threshold shift is the vacuum step of a blank, which is the same stack with a layer of HfO₂, less this stack's.", "check_against_measurements": "This method missed its check: for six elements, differences between mean shifts were 0.32 V off, where 0.25 was allowed and predicting no change gives 0.44. That supports a large change's direction, and not its size. The other quantities are unchecked. No measured shift was compared for Ag. No measured shift was compared for Tl.", "limits": "There is no silicon channel, gate metal or fixed charge, and the layer was put at the interface by hand. The potentials have no explicit long-range electrostatics. PET-MAD's energies favour large dipoles more than r²SCAN's do, so it probably exaggerates differences between layers. The slab's free faces can set its gap. The melt's height is fixed by an assumed volume for each oxide, which the added thickness mostly repeats.", "note": "This is one small glass. Its step scatters from glass to glass by 0.6 to 1.2 V, depending on the layer, so only the mean of many is a prediction. A state's shares are as the DFT code divides it among the atoms, and another division would give other shares.", "zero_of_the_shifts": "The blank only adds HfO₂ to HfO₂, which should shift nothing, yet its vacuum step lies 0.26 ± 0.05 V from that of the stack with no layer, for an unknown cause. So the zero of these shifts is unsure by about that much, and those from the blank were mostly more negative than the measured ones.", "threshold_shift_of_all_cells_V": {"mean": -0.949, "standard_error": 0.081, "cells": 123, "mean_from_the_stack_with_no_layer": -0.672}, "r2SCAN": {"vacuum_step_hafnia_less_silica_eV": 0.228, "slab_gap_eV": 2.487, "highest_filled_state_shares": {"O": 0.38, "Si": 0.01, "Hf": 0.02, "Tl": 0.08, "Ag": 0.51}, "lowest_empty_state_shares": {"O": 0.41, "Si": 0.04, "Hf": 0.02, "Tl": 0.07, "Ag": 0.46}, "threshold_shift_V": -2.05, "largest_force_left_eV_per_angstrom": 0.108, "dopants": {"Ag": {"effective_coordination_number": 2.58, "oxygen_bond_angstrom": 2.221, "share_of_its_oxygens_on_Si": 0.67, "share_of_its_oxygens_on_Hf": 0.33}, "Tl": {"effective_coordination_number": 3.49, "oxygen_bond_angstrom": 2.714, "share_of_its_oxygens_on_Si": 0.69, "share_of_its_oxygens_on_Hf": 0.31}}, "Si_O_Si_bridges": 44, "oxygens_on_one_Si": 9, "O_O_bonds": 0}, "structure_from_the_learned_potentials": {"cell_angstrom": [10.5, 10.5, 29.0], "elements": "O O Si O O O O O O Si Si Si Si O O Si O Si O O O Si Si O O Si O O Si O O O O Si O Si Si O O Si O O O O O O O O Si O O O Si O O O O Si Si Si Si O Si Si O O O O O Si O O Hf O O Hf O Hf Hf O O O Hf Hf O O Hf O Hf O Hf O O O Hf O Hf O O O O O Hf O O O O O O O O O O O O O O O O Hf O O Hf Hf O O O Hf O O Hf Hf O O O Hf O O Hf Hf O Hf Hf Hf Tl Ag Ag Tl O Tl O Tl Ag O Ag O", "tags": "110010010100100011101110111010101001111001101001011001010110000100111010212121212121211122222212111112212222111211112111111211222211222212212122111111111111", "positions_angstrom": [[8.476, 3.46, 12.214], [4.477, 8.545, 10.018], [0.344, 5.976, 6.3], [9.718, 9.804, 5.488], [4.362, 3.165, 10.515], [4.152, 6.838, 7.986], [7.251, 0.693, 5.372], [9.029, 6.574, 11.302], [0.529, 8.757, 7.607], [9.222, 10.144, 11.296], [0.458, 9.596, 8.979], [3.5, 6.407, 6.559], [4.895, 3.434, 16.535], [6.832, 5.11, 6.85], [0.654, 3.058, 8.031], [5.507, 4.121, 6.718], [6.628, 10.156, 9.904], [9.463, 7.572, 12.512], [8.122, 5.612, 9.271], [6.113, 8.684, 7.992], [1.832, 2.499, 10.422], [5.663, 3.741, 9.765], [7.371, 6.146, 10.699], [4.323, 5.068, 6.102], [0.59, 7.905, 12.204], [1.323, 9.264, 11.654], [2.551, 4.81, 11.722], [5.189, 3.599, 8.226], [0.632, 2.134, 9.362], [5.562, 2.706, 5.846], [4.55, 3.594, 14.938], [8.28, 10.356, 7.576], [5.976, 3.247, 12.828], [6.818, 10.139, 8.259], [4.544, 0.043, 5.456], [2.994, 3.286, 11.352], [4.775, 2.56, 13.671], [7.579, 4.589, 14.55], [9.53, 9.487, 9.82], [5.759, 1.071, 6.009], [3.595, 9.379, 7.606], [5.46, 9.315, 12.326], [7.028, 2.87, 10.064], [9.48, 6.137, 7.229], [3.37, 2.528, 12.767], [8.721, 3.647, 7.58], [3.735, 7.748, 5.597], [1.573, 9.054, 10.037], [0.486, 8.895, 5.972], [9.738, 2.514, 10.097], [6.812, 7.668, 10.634], [1.92, 6.02, 6.777], [4.563, 8.34, 8.41], [8.304, 0.943, 11.468], [1.916, 9.595, 5.528], [5.894, 5.305, 10.116], [0.292, 7.362, 5.403], [5.9, 8.972, 10.834], [7.258, 4.245, 13.034], [8.717, 0.44, 6.104], [3.476, 9.358, 5.978], [0.119, 4.393, 5.821], [10.071, 3.192, 6.815], [8.344, 2.478, 10.936], [9.642, 1.796, 6.102], [0.574, 0.648, 8.603], [2.642, 9.674, 12.412], [0.252, 0.007, 11.818], [5.125, 1.035, 14.032], [8.234, 5.179, 7.717], [8.671, 9.013, 12.3], [5.866, 0.78, 7.606], [6.639, 5.819, 22.101], [6.992, 5.62, 12.24], [4.891, 6.932, 21.81], [3.152, 0.763, 17.057], [6.638, 4.446, 23.573], [4.614, 9.418, 19.462], [1.392, 3.155, 23.201], [8.264, 5.392, 17.617], [3.141, 4.446, 23.572], [2.992, 9.264, 17.635], [8.391, 8.405, 23.197], [4.031, 9.812, 13.766], [1.393, 9.66, 21.614], [2.704, 8.252, 19.892], [8.876, 4.507, 19.263], [10.166, 0.436, 19.932], [3.139, 5.819, 22.098], [3.14, 9.696, 23.573], [10.14, 0.572, 22.097], [10.14, 4.448, 23.574], [3.141, 2.005, 23.628], [6.641, 7.255, 23.626], [1.527, 6.722, 19.328], [1.392, 4.41, 21.617], [6.642, 6.573, 17.852], [10.246, 5.843, 19.982], [9.286, 7.123, 14.019], [5.034, 0.174, 17.841], [3.58, 2.709, 17.151], [8.389, 4.41, 21.618], [8.391, 3.155, 23.201], [2.201, 6.567, 17.453], [10.141, 2.007, 23.625], [3.14, 7.255, 23.624], [4.891, 1.684, 21.81], [10.141, 7.258, 23.625], [10.421, 3.611, 18.405], [2.88, 0.324, 15.186], [0.065, 8.43, 19.128], [8.389, 9.66, 21.613], [3.608, 8.067, 14.764], [8.344, 0.243, 17.963], [6.553, 5.501, 19.783], [3.223, 0.341, 19.961], [8.39, 6.934, 21.809], [3.089, 5.516, 19.954], [5.093, 4.832, 17.43], [6.571, 1.484, 18.452], [1.332, 0.805, 17.951], [7.688, 8.02, 18.596], [1.459, 9.866, 19.465], [6.64, 0.569, 22.1], [4.915, 7.606, 18.566], [6.594, 10.446, 19.937], [10.14, 9.698, 23.567], [1.392, 8.405, 23.197], [4.89, 9.657, 21.616], [1.392, 1.687, 21.81], [8.617, 9.448, 19.467], [9.958, 1.722, 18.097], [4.891, 4.408, 21.615], [6.641, 2.005, 23.626], [6.641, 9.696, 23.572], [4.891, 8.403, 23.199], [9.832, 1.585, 16.134], [8.39, 1.686, 21.809], [3.14, 0.569, 22.101], [3.745, 7.62, 16.792], [1.39, 6.935, 21.808], [4.811, 4.516, 19.51], [10.14, 5.82, 22.101], [4.891, 3.154, 23.199], [0.853, 1.859, 14.172], [8.476, 3.019, 15.533], [3.084, 6.35, 13.417], [10.199, 5.474, 15.74], [5.341, 2.683, 19.409], [0.549, 5.837, 10.034], [8.188, 2.601, 19.013], [7.986, 10.337, 15.31], [3.871, 6.332, 10.732], [5.739, 7.253, 16.199], [7.337, 7.122, 14.853], [6.213, 2.498, 16.708]]}, "structure_after_r2SCAN": {"cell_angstrom": [10.5, 10.5, 29.0], "elements": "O O Si O O O O O O Si Si Si Si O O Si O Si O O O Si Si O O Si O O Si O O O O Si O Si Si O O Si O O O O O O O O Si O O O Si O O O O Si Si Si Si O Si Si O O O O O Si O O Hf O O Hf O Hf Hf O O O Hf Hf O O Hf O Hf O Hf O O O Hf O Hf O O O O O Hf O O O O O O O O O O O O O O O O Hf O O Hf Hf O O O Hf O O Hf Hf O O O Hf O O Hf Hf O Hf Hf Hf Tl Ag Ag Tl O Tl O Tl Ag O Ag O", "tags": "110010010100100011101110111010101001111001101001011001010110000100111010212121212121211122222212111112212222111211112111111211222211222212212122111111111111", "positions_angstrom": [[8.397, 3.383, 12.062], [4.499, 8.488, 10.012], [0.344, 5.976, 6.3], [9.718, 9.804, 5.488], [4.325, 2.931, 10.416], [4.152, 6.838, 7.986], [7.251, 0.693, 5.372], [9.007, 6.382, 11.336], [0.529, 8.757, 7.607], [9.265, 10.024, 11.327], [0.458, 9.596, 8.979], [3.5, 6.407, 6.559], [4.927, 2.578, 16.426], [6.832, 5.11, 6.85], [0.654, 3.058, 8.031], [5.507, 4.121, 6.718], [6.668, 10.057, 9.911], [9.477, 7.411, 12.508], [8.107, 5.515, 9.279], [6.113, 8.684, 7.992], [1.772, 2.413, 10.404], [5.662, 3.536, 9.766], [7.383, 5.976, 10.759], [4.323, 5.068, 6.102], [0.58, 7.723, 12.099], [1.345, 9.094, 11.628], [2.594, 4.683, 11.586], [5.189, 3.599, 8.226], [0.596, 2.109, 9.339], [5.562, 2.706, 5.846], [4.526, 3.018, 14.918], [8.28, 10.356, 7.576], [5.907, 3.078, 12.733], [6.818, 10.139, 8.259], [4.544, 0.043, 5.456], [2.983, 3.134, 11.277], [4.744, 2.231, 13.507], [7.649, 4.147, 14.525], [9.544, 9.456, 9.813], [5.759, 1.071, 6.009], [3.595, 9.379, 7.606], [5.578, 8.978, 12.316], [6.98, 2.584, 9.968], [9.48, 6.137, 7.229], [3.316, 2.369, 12.673], [8.721, 3.647, 7.58], [3.735, 7.748, 5.597], [1.582, 9.012, 10.0], [0.486, 8.895, 5.972], [9.672, 2.414, 10.018], [6.817, 7.479, 10.519], [1.92, 6.02, 6.777], [4.563, 8.34, 8.41], [8.35, 0.821, 11.508], [1.916, 9.595, 5.528], [5.951, 5.048, 10.247], [0.292, 7.362, 5.403], [5.969, 8.81, 10.794], [7.21, 4.041, 13.009], [8.717, 0.44, 6.104], [3.476, 9.358, 5.978], [0.119, 4.393, 5.821], [10.071, 3.192, 6.815], [8.304, 2.314, 10.874], [9.642, 1.796, 6.102], [0.574, 0.648, 8.603], [2.696, 9.366, 12.38], [0.292, -0.162, 11.876], [5.081, 0.688, 13.696], [8.234, 5.179, 7.717], [8.683, 8.845, 12.251], [5.866, 0.78, 7.606], [6.656, 4.763, 21.878], [6.973, 5.513, 12.351], [4.907, 5.876, 21.587], [3.204, -0.044, 17.097], [6.654, 3.39, 23.35], [4.647, 8.449, 19.273], [1.408, 2.099, 22.978], [8.258, 4.43, 17.415], [3.158, 3.39, 23.349], [2.94, 8.397, 17.469], [8.407, 7.349, 22.974], [4.106, 9.389, 13.708], [1.409, 8.604, 21.391], [2.711, 7.245, 19.66], [8.877, 3.535, 19.057], [10.168, -0.576, 19.716], [3.156, 4.763, 21.875], [3.156, 8.64, 23.35], [10.157, -0.484, 21.874], [10.157, 3.392, 23.351], [3.157, 0.949, 23.404], [6.657, 6.199, 23.403], [1.573, 5.702, 19.096], [1.408, 3.354, 21.394], [6.608, 5.582, 17.637], [10.271, 4.835, 19.757], [9.322, 7.0, 14.024], [5.076, -0.801, 17.624], [3.622, 1.923, 17.14], [8.405, 3.354, 21.395], [8.407, 2.099, 22.977], [2.235, 5.662, 17.198], [10.157, 0.951, 23.402], [3.156, 6.199, 23.4], [4.907, 0.628, 21.587], [10.157, 6.202, 23.402], [10.412, 2.648, 18.169], [3.018, -0.227, 15.183], [0.066, 7.429, 18.87], [8.405, 8.604, 21.39], [3.726, 7.579, 14.633], [8.369, -0.754, 17.737], [6.554, 4.497, 19.593], [3.232, -0.633, 19.71], [8.406, 5.879, 21.586], [3.105, 4.491, 19.719], [5.218, 3.915, 17.338], [6.618, 0.484, 18.23], [1.308, -0.098, 17.776], [7.68, 7.033, 18.379], [1.458, 8.848, 19.226], [6.656, -0.487, 21.877], [4.915, 6.7, 18.322], [6.612, 9.451, 19.719], [10.156, 8.642, 23.343], [1.408, 7.349, 22.974], [4.906, 8.601, 21.393], [1.408, 0.631, 21.587], [8.641, 8.431, 19.243], [9.944, 0.763, 17.904], [4.908, 3.352, 21.392], [6.658, 0.949, 23.403], [6.657, 8.64, 23.349], [4.907, 7.347, 22.976], [9.704, 0.78, 15.92], [8.406, 0.63, 21.586], [3.156, -0.486, 21.878], [3.748, 6.792, 16.589], [1.406, 5.879, 21.585], [4.824, 3.455, 19.335], [10.156, 4.764, 21.878], [4.908, 2.098, 22.976], [1.034, 1.476, 14.423], [8.431, 2.404, 15.438], [3.211, 6.012, 13.257], [10.065, 4.99, 15.606], [5.406, 1.637, 19.23], [0.558, 5.725, 10.048], [8.198, 1.621, 18.818], [7.96, 9.645, 15.118], [3.951, 6.218, 10.6], [5.67, 6.223, 15.978], [7.281, 6.718, 14.719], [6.202, 1.564, 16.491]]}, "run_times": ["melt and quench of 2 cells with the learned potential PET-MAD, 64 runs (156 atoms): 1,989 to 6,281 s each on 4 vCPUs (AMD EPYC, Intel Xeon).", "r²SCAN relaxation, 124 runs (156 atoms): 122 to 889 s each on 16 vCPUs (AMD EPYC, Intel Xeon).", "HSE06 single point, 4 runs (156 atoms): 450 to 810 s each on 16 vCPUs (AMD EPYC, Intel Xeon)."]}